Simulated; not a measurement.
{"formula": "LiNO2·H2O", "space_group": "P2_1/c", "property": "band gap under pressure", "method": {"name": "r²SCAN+rVV10, from cells of slightly less and more volume with the shape and atoms relaxed, at 0 K", "program": "dft", "known_error": "In our tests of r²SCAN on nine mostly stiff crystals without moments, the gap's dE/d ln V was on average 1.0 eV from the measured one and its dE/dP 7 meV per GPa, though a soft crystal's error per GPa can be many times that."}, "notes": ["Its molecules, chains or layers are only weakly bound to one another, so the modulus, and any slope per GPa, is rough.", "The remaining notes are on the crystal's structure and ground state.", "The gap in r²SCAN+rVV10 is typically 20 to 30% too narrow, by our tests."], "caution": "Some of these results are doubtful; see the notes after them.", "values": {"gap_slope_with_pressure_meV_per_GPa": 18.2, "gap_slope_with_log_volume_eV": -0.37, "least_direct_gap_slope_with_log_volume_eV": -0.8, "hydrostatic_bulk_modulus_GPa": 20.1}, "structure": {"cell": {"a": 3.236, "b": 14.029, "c": 6.398, "beta": 109.63}, "sites": [["Li", "4e", 0.1178, 0.1652, 0.3577], ["N", "4e", 0.2474, 0.1395, 0.7703], ["H", "4e", 0.429, 0.5369, 0.2412], ["H", "4e", 0.5808, 0.6146, 0.434], ["O", "4e", 0.1035, 0.2174, 0.6776], ["O", "4e", 0.3148, 0.0782, 0.6438], ["O", "4e", 0.4654, 0.6058, 0.2717]], "relaxed_in": "r²SCAN+rVV10", "starting_structure": "a measured one from the Crystallography Open Database"}, "ground_state": {"method": "r²SCAN+rVV10", "program": "dft", "energy_above_hull_meV_per_atom": 78, "band_gap_eV": 3.22, "magnetic_order": "none"}, "notes_on_the_results": {"notes": ["With 2% less and more volume (steps of 0.02 in ln V), and the shape and atoms relaxed, the pressure changes by +0.40 and −0.40 GPa, which is a bulk modulus of 20.1 GPa. Each 1% of volume changes a by 0.43%, b by 0.23% and c by −0.03%, and the angles too.", "The r²SCAN+rVV10 gap changes by +9 meV when squeezed and by −6 meV when stretched, so dE/d ln V is −0.37 eV and dE/dP is 18.2 meV per GPa.", "The least direct gap changes by +18 meV when squeezed and by −14 meV when stretched, so its dE/d ln V is −0.80 eV and its dE/dP is 39.9 meV per GPa.", "A slope of under 1 eV in the volume is within the method's error, so even its sign is unsure.", "The remaining notes are on the crystal's structure and ground state.", "Its volume ends 7% smaller than in the measured structure from which it began. The calculation leaves out thermal and zero-point expansion."]}, "run_times": {"this_property": ["r²SCAN+rVV10 relaxation in a fixed cell, 9 runs (28 atoms, 140 k-points): from 20 s (1 step) to 40 s (7 steps) on 16 vCPUs, summing to 3.9 min.", "r²SCAN+rVV10 single point with band energies, 3 runs (28 atoms, 36 k-points, bands at 48 k-points): 8 to 13 s each on 16 vCPUs (AMD EPYC), summing to 31 s.", "Together these used 70 vCPU-minutes."]}}